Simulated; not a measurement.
{"formula": "ScFeCo2C", "space_group": "P4/mmm", "property": "magnetic ground state among collinear orders", "method": {"name": "r²SCAN", "program": "dft", "known_error": "On metals of V to Ni other than oxides and halides in our tests, it told rightly whether a magnet has a net moment or is an antiferromagnet in 82 of 96, made strong magnets' net moments 14% too large on average, and gave moments to 13 of 22 that have no magnetic order. Its competing phases and elements may have used any of our builds. Put on one zero, their energies agreed within 0.13 meV per atom in nine of ten, but about one magnetic run in fifty ended in another state."}, "notes": ["The moments are spins alone, and a site's is that within a sphere whose radius is about 0.4 of its atom's shortest bond.", "r²SCAN puts the magnetic metals Cr, Fe and Co too low in energy beside many of their compounds, so one that has been made can seem unstable, most of all where that element is among its competing phases.", "Plain r²SCAN's moments in the antiferromagnetic metals that we tested were about right where the measured ones are large, but 1 to 2 μB too high where those are about 2 μB or less. Plain r²SCAN also gives moments, small or large, to many metals that have no magnetic order."], "caution": "Some of these results are doubtful; see the notes after them.", "values": {"magnetic_order": "antiferromagnetic", "kind_of_order_is_decided_in_this_method": true, "net_moment_μB_per_formula_unit": 0.0, "site_moments_μB": {"Sc": [0.14, -0.14], "Fe": [1.65, -1.65], "Co": [1.03, -1.03]}, "list_of_orders": [{"order": "the ground state's order (spins opposed in half of the Co–Fe pairs at 2.69 Å, none of the Co–Co pairs at 2.69 Å, all of the bridged Fe–Fe pairs at 3.80 Å and half of the other Co–Co pairs at 3.80 Å)", "energy_meV_per_magnetic_atom": -29}, {"order": "Co opposed to Fe (spins opposed in all of the Co–Fe pairs at 2.69 Å, none of the Co–Co pairs at 2.69 Å, none of the bridged Fe–Fe pairs at 3.80 Å and none of the other Co–Co pairs at 3.80 Å) (1.3 μB on Fe)", "energy_meV_per_magnetic_atom": -14.3}, {"order": "spins opposed in half of the Co–Fe pairs at 2.69 Å, none of the Co–Co pairs at 2.69 Å, none of the bridged Fe–Fe pairs at 3.80 Å and none of the other Co–Co pairs at 3.80 Å (1.1 to 1.5 μB on Fe)", "energy_meV_per_magnetic_atom": -14.1}, {"order": "parallel spins (1.0 μB on Fe and 0.7 μB on Co)", "energy_meV_per_magnetic_atom": 0}]}, "structure": {"cell": {"a": 3.835, "c": 3.831}, "sites": [["Sc", "1a", 0, 0, 0], ["Fe", "1c", 0.5, 0.5, 0], ["Co", "2e", 0, 0.5, 0.5], ["C", "1d", 0.5, 0.5, 0.5]], "relaxed_in": "r²SCAN", "starting_structure": "a calculated one from the Alexandria database"}, "ground_state": {"method": "r²SCAN", "program": "dft", "energy_above_hull_meV_per_atom": 224}, "notes_on_the_results": {"notes": ["By their coarse meshes of k-points, the list's energies can be several meV off.", "Spins are opposed in half of the Co–Fe pairs at 2.71 Å and in none of the Co–Co pairs at 2.71 Å. The spins form (001) layers 1.9 Å apart, two up and two down.", "This is the lowest state found from 16 collinear starts. The list's distances and energies, per Fe or Co atom, are from rougher runs with fewer k-points, on the structure relaxed from parallel spins. With the two compared states relaxed and with the full k-points, this state lies 36 meV per Fe or Co atom below parallel spins. The list leaves out further states, from −9.5 up.", "In its magnetic order, a distortion shifts atoms by up to 0.03 Å, which is averaged out in the structure that is given."]}}